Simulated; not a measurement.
{"formula": "YCu2F6", "space_group": "C2/m", "property": "lattice thermal conductivity", "of": {"temperature_K": 300}, "method": {"name": "the phonons' Boltzmann equation by relaxation times, with three-phonon and isotope scattering but none by electrons or spins, and wave-like tunnelling between branches, on forces from r²SCAN", "program": "The DFT code and phono3py 4.13, with our own scripts for the force constants", "known_error": "In our tests near 300 K, some in PBEsol, crystals that were too anharmonic for this method or had imaginary modes came out at 0.3 to 4 times the measured value."}, "notes": ["The crystal is taken as perfectly ordered, and any mixing of its elements on one kind of site, as in a solid solution, would usually lower the conductivity, and greatly if their masses differ widely.", "An element's sites are numbered in the order in which the structure lists them.", "The supercells' electrons are smeared by 0.2 eV, which weakens any anomaly that comes from the Fermi surface.", "Wavevectors q are in the reciprocal axes of the conventional cell.", "The remaining notes are on the crystal's structure and ground state.", "Without a U, r²SCAN can turn an insulating oxide or halide with moments into a metal.", "r²SCAN can give a metal moments that are too large, or that the real one lacks, and can choose the wrong order."], "caution": "Some of these results are doubtful; see the notes after them.", "values": {"conductivity_W_per_m_K": null}, "structure": {"cell": {"a": 10.804, "b": 3.926, "c": 7.133, "beta": 126.32}, "sites": [["Y", "2a", 0, 0, 0], ["Cu", "4i", 0.1815, 0, 0.6327], ["F", "4i", -0.0009, 0, 0.3069], ["F", "4i", 0.2585, 0, 0.3312], ["F", "4i", 0.3717, 0, 0.9571]], "relaxed_in": "r²SCAN", "starting_structure": "a calculated one from the Alexandria database"}, "ground_state": {"method": "r²SCAN", "program": "dft", "energy_above_hull_meV_per_atom": 120, "magnetic_order": "ferromagnetic", "kind_of_order_is_decided_in_this_method": false}, "notes_on_the_results": {"notes": ["The conductivity isn't settled, since the fitted force constants give imaginary phonons, among them one of 2i cm⁻¹ at q = (1/2, 0, −1/4) (in the Brillouin zone of C2/m), moving the atoms mostly along b, with 40% of its kinetic energy on Cu, 33% on F (11% on F3 and 11% on F2) and 27% on Y, which may be the fit's error or a real instability.", "With the imaginary modes simply left out, phono3py gives 2.1 W/(m K) at 300 K, as a mean over directions, with principal values from 1.0 to 2.7. That is by relaxation times and tunnelling, and without four-phonon scattering. It may be far off, and counts as no value. In our test in DFT, five real crystals with modes of up to 110i cm⁻¹ came out at 0.3 to 1.9 times their measured conductivities.", "The forces are those of the ferromagnetic state that was calculated, at 0 K. Heat that the spins carry is left out, and so is their scattering of phonons. That scattering would lower the lattice's part, above all where the spins are disordered. In r²SCAN the crystal has no gap, or one of under 0.1 eV. Heat that electrons carry, which is most of a good metal's, is left out, and so is their scattering of phonons. In our test, InAs, InSb and black phosphorus, whose calculated gaps are under 0.1 eV, came within 13% of their measured conductivities. Cu, TiC and θ-TaN came within 15% of the lattice's part in published calculations that have that scattering, but W was 4 times as high. Al was about 2 to 3.5 times as high as published even without it. TiN, HfN, TaC and NbC, which were checked for their high values, were 4 to 9 times as high as published lattice parts.", "In its harmonic spectrum, by frozen waves, a mode at Γ or on the zone's boundary is too soft, beside the calculation's noise, to be sure of its frequency or that it's real.", "The remaining notes are on the crystal's structure and ground state.", "The magnetic order is undecided, since the lowest states are too close to rank with confidence."]}, "run_times": {"this_property": ["Drawing of randomly displaced supercells: 2 s on 4 vCPUs (Intel Xeon).", "r²SCAN single point, 162 runs (spin-polarised): from 22 s (27 atoms, 60 k-points) to 3.9 min (45 atoms, 72 k-points) on 16 vCPUs, summing to 3.3 h.", "phono3py, harmonic phonons, after a fit of force constants to given forces (9 atoms, 1,050 q-points): 46 s on 16 vCPUs (AMD EPYC).", "phono3py, phonon Boltzmann transport by relaxation times with three-phonon scattering, after a fit of force constants to given forces (9 atoms, 1,050 q-points): 6.6 min on 16 vCPUs (AMD EPYC).", "Together these used 55 vCPU-hours."]}}